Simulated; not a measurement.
{"formula": "Ba4GaSb4", "space_group": "P4_2/nmc", "property": "electric field gradients and quadrupole couplings", "method": {"name": "r²SCAN+rVV10", "program": "dft", "known_error": "In our tests on 74 crystals, 83 quadrupole couplings of various elements lay typically 10% from the measured ones, and within 25% four times in five, though small ones can be far off."}, "notes": ["The gradients are for atoms at rest. Vzz is the tensor's principal value of largest size. A coupling is the size of eQVzz/h, for the isotope's tabulated quadrupole moment Q (Stone, IAEA, INDC(NDS)-0833, 2021).", "Spin–orbit coupling is left out, which can move the gradients at and beside Sb. In our tests it moved some heavy elements' by next to nothing, and Bi's in Bi₂Se₃ by over half."], "caution": "Some of these results are doubtful; see the notes after them.", "structure": {"origin_choice": 2, "cell": {"a": 9.941, "c": 7.161}, "sites": [["Ba", "8g", 0.25, 0.0136, 0.5507], ["Ga", "2a", 0.75, 0.25, 0.75], ["Sb", "8g", 0.25, 0.5194, 0.0459]], "relaxed_in": "r²SCAN+rVV10", "starting_structure": "a calculated one from the Alexandria database"}, "values": {"sites": {"Ba": {"Vzz_1e21_V_per_m2": -3.69, "asymmetry": 0.72, "isotope": "137Ba", "quadrupole_coupling_size_MHz": 21.1, "highest_NQR_line_MHz": 11.4}, "Ga": {"Vzz_1e21_V_per_m2": 0.66, "asymmetry": 0.0, "isotope": "69Ga", "quadrupole_coupling_size_MHz": 2.72, "highest_NQR_line_MHz": 1.36}, "Sb": {"Vzz_1e21_V_per_m2": 23.2, "asymmetry": 0.21, "Vzz_axis": "towards a neighbouring Ga", "isotope": "121Sb", "quadrupole_coupling_size_MHz": 305, "highest_NQR_line_MHz": 90.8}}}, "ground_state": {"method": "r²SCAN+rVV10", "program": "dft", "energy_above_hull_meV_per_atom": 47, "magnetic_order": "none"}, "notes_on_the_results": {"notes": ["By Löwdin's projections, Sb's p orbital along the axis of Vzz holds 1.07 electrons, and the two across it 1.36 each on average. These counts move charge from anions to cations, so they compare only between sites with like neighbours, and to about 0.03 electron. In our tests such counts followed large changes of a gradient, but not always those of about 10%.", "At Ba and Ga, a coarser mesh of k-points may change the gradient by up to a quarter, or by 0.04 × 10²¹ V/m² where it is small."]}, "run_times": {"this_property": ["r²SCAN+rVV10 single point with electric field gradients, 2 runs (18 atoms): 15 s (175 k-points) and 21 s (300 k-points) on 16 vCPUs (AMD EPYC).", "r²SCAN+rVV10 single point (18 atoms, 175 k-points): 24 s on 16 vCPUs (AMD EPYC).", "Together these used 16 vCPU-minutes."]}}